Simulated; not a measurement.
{"formula": "CdAl4As4Se", "space_group": "R3m", "property": "point defect", "of": {"defect": "Al on Cd's site"}, "method": {"name": "HSE06 supercell at one k-point, with the atoms held where r²SCAN left them after a search in PBEsol, and corrected for its size", "program": "VASP 6.6.1, with our DFT code for the band gap and the permittivities, and pydefect 0.10.1 for the correction", "known_error": "This sort of defect wasn't checked systematically, but donors' levels deeper than 0.1 eV were 0.3 eV from measured ones on average, and anion vacancies' 0.5 eV."}, "notes": ["Charges from +1 to −1 were calculated, in a supercell of 70 atoms whose images lie 10.7 Å apart. There, at one mean-value k-point, away from Γ, VASP relaxed eleven defect structures with PBEsol, and then, with r²SCAN, the best at each charge that the defect held. A relaxation stops, often at its first step in the second functional, once it is predicted to gain under 4 meV more in the first or 8 meV in the second, and that gain is counted. One that runs out of steps may have up to 50 meV left. The size correction (after Kumagai and Oba) uses a static permittivity of 10.2 to 10.5 by axis.", "Only the nearest neighbours are listed, so longer bonds may be left out.", "A shallow level's depth isn't the hybrid's own, since the model takes its mass and permittivity from the study in r²SCAN.", "The remaining notes are on the crystal's structure and ground state.", "The gap in r²SCAN is typically 20 to 30% too narrow, by our tests."], "caution": "Some of these results are doubtful; see the notes after them.", "structure": {"cell": {"a": 4.05, "c": 50.354}, "sites": [["Cd", "3a", 0, 0, 0], ["Al", "3a", 0, 0, 0.1964], ["Al", "3a", 0, 0, 0.4], ["Al", "3a", 0, 0, 0.5944], ["Al", "3a", 0, 0, 0.7982], ["As", "3a", 0, 0, 0.0512], ["As", "3a", 0, 0, 0.2455], ["As", "3a", 0, 0, 0.4491], ["As", "3a", 0, 0, 0.8473], ["Se", "3a", 0, 0, 0.642]], "relaxed_in": "r²SCAN", "starting_structure": "a calculated one, made by putting other elements into a structure from the Materials Project or the Crystallography Open Database and relaxing it with the learned potential PET-OMat"}, "values": {"host_band_gap_eV": 2.24, "stable_charges": [1, 0], "transition_levels": [{"charges": "+1/0", "above_valence_band_eV": 2.19, "below_conduction_band_eV": 0.04, "kind": "shallow donor"}]}, "ground_state": {"method": "r²SCAN", "program": "our DFT code", "energy_above_hull_meV_per_atom": 11, "magnetic_order": "none"}, "notes_on_the_results": {"notes": ["VASP then ran HSE06 on three of the defect's structures and on the perfect cell, with the atoms held. Those are the states that were stable in r²SCAN or might become so, and the hybrid hasn't tested any other charge. The valence-band top is the perfect cell's highest level, moved by r²SCAN's step from its k-point to the true top, and the gap of 2.2 eV is HSE06's by our DFT code.", "As the Fermi level rises through the gap, the defect's charge goes from +1 to 0. (+1/0) is shallow: no deeper state of its electron was found, and a hydrogen-like model with a calculated band mass of 0.35 free-electron masses binds it by roughly 0.045 eV. No negative state was found to be stable in the gap (though the crossing (+1/−1) lies only 0.09 eV inside the conduction band).", "Counting from the valence-band top, the study from r²SCAN's energies, in the same gap, has (+1/0) shallow, about 0.045 eV from the conduction-band bottom by a hydrogen-like model.", "At a charge of +1, it has 3 Se at 2.41 Å and 1 As at 2.49 Å, where Cd had 1 As at 2.58 Å and 3 Se at 2.65 Å.", "In HSE06 some of the charge is in a band at a charge of 0, so that state is left out.", "These further numbers aren't settled. A state at a charge of 0 isn't counted, since some of the charge is in a band. If it is counted, then by HSE06's own states, at +1, 0 and −1, (+1/0) lies 0.06 eV inside the conduction band. The energy of so spread an electron depends on the cell. At its one k-point, the perfect crystal's lowest empty level lies 0.28 eV above the conduction-band bottom, and the electron gains up to 0.08 eV by exchange with itself."]}, "run_times": {"this_property": ["Our DFT code, r²SCAN single point (10 atoms, 49 k-points): 10 s on 4 vCPUs (AMD EPYC).", "Our DFT code, HSE06 single point with band energies (10 atoms, 49 k-points, bands at 1 k-point): 46 s on 16 vCPUs (AMD EPYC).", "Our DFT code, r²SCAN single point with band energies (10 atoms, 100 k-points, bands at 4 k-points): 12 s on 4 vCPUs (AMD EPYC).", "Our DFT code, r²SCAN DFPT Γ-point phonons, permittivity and Born charges with their ground state (10 atoms, 100 k-points, 675-point k-mesh for the density and further k-points of its own for the field's response): 54 s on 16 vCPUs (AMD EPYC).", "pydefect, finite-size charge corrections, 12 runs: 2 to 3 s each on 4 vCPUs, summing to 26 s.", "Its runs, timed or not, include those on the perfect crystal, and the semilocal search for the defect's structures."]}}